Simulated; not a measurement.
{"capacitor": "A film of polar (Pca2₁) Hf₀.₅Zr₀.₅O₂ (111), 6 cation planes thick, at the polar bulk's lattice, between Rh(111) electrodes, with 1 O added for each outermost cation at the top face", "model": "It's a periodic stack at 0 K, which starts as one domain with abrupt, coherent interfaces, though the search may move their outermost anions. One slab of the electrode joins the film's top to the next image's bottom, which shorts the capacitor. The cell's area is 45.3 Å², each plane has 4 of the film's cations, and the electrodes are strained onto it. The alloy is one ordered arrangement, with the same composition in every layer, so its gap can differ from a random alloy's. Unless a change is named, the film starts stoichiometric, with each face ending in a whole plane of O, one for each outermost cation. Its polar axis is at about 55° to its normal. Polarisation is counted from the cubic fluorite's, with every O kept between its two planes of cations.", "method": "Plane-wave PAW DFT in VASP 6.6.1 at 520 eV, with 4 irreducible k-points, Gaussian smearing of 0.15 eV and no spin. For each face the learned potential PET-MAD proposed structures, from a basin-hopping search of the registry and the outermost atoms' places, at one orientation of the electrode. Where it found several low ones, they were ranked by three DFT steps each, in a film of 4 cation planes whose middle was held as in the bulk. The whole stack's atoms and its third cell vector were then relaxed in r²SCAN+rVV10, with PET-MAD proposing the steps. Every other method is a single point on that structure. A barrier is the distance from the Fermi level to the film's band edge, extrapolated to its outermost cations along the straight line of the electrostatic potential at its middle's atoms, whose slope is the field. In a polar (001) fluorite that line is fitted with a tail from each face, which falls to 31% a plane, so its field is the one that the middle would have without the faces' distortions. r²SCAN+rVV10's edges are those of a crystal that repeats the film's middle, on a Γ-centred mesh and without spin–orbit coupling. Each other method's edges are those, moved by its difference from r²SCAN+rVV10 in the bulk. r²SCAN+rVV10, PBEsol, LDA and RPBE, whose gaps are too small, are each self-consistent in the whole stack, as is TASK, whose gap is wider. The values with HSE06's edges keep r²SCAN+rVV10's potential and Fermi level in the stack. The polarisation is the Berry phase of the crystal that repeats the middle, and the displacement field adds the electrons' response to the film's field, by PBEsol's optical permittivity. A layer's offset is null where it lacks a fifth or more of the bulk's anions. A contact is a pair within 1.2 times the sum of its covalent radii, and isn't a bond where anions lie between two metals.", "known_errors": "These ideal interfaces miss our marks against measured ones, which are rough, oxidised and full of defects. Our 52 barriers with HSE06's edges are a mean of 0.6 eV (28%) off, counting three that we couldn't calculate as wholly wrong, and their changes between electrodes 0.47 eV (94%), with 71% of signs right. In GaN the Fermi level always came out too near the valence band, by up to 1.2 eV. In our own tests, HSE06 in the whole stack differed from its edges alone by a mean of 0.15 eV, and by up to 0.7 (25%). An electrode twice as thick moved two stacks' barriers by up to 0.07 eV (3%), and Quantum ESPRESSO matched VASP's PBEsol barriers to a mean of 0.01 eV (under 1%). The barriers' changes on switching also miss our mark. Eight are a mean of 0.7 eV (130%) from measured ones, which is worse than guessing no change. SrRuO₃'s screening length on BaTiO₃ is 2.1 and 3.4 times two measured ones. An electrode twice as thick moved two stacks' changes by 0.05 eV (14 and 10%). The four built-in voltages that we checked against measurements were a mean of 1.3 V (about 190%) off, and two had the wrong sign. These energies have no measured values to be checked against. Faces of nearly the same energy can have very different barriers, and the search can miss a lower one. Between HfO₂, Hf₀.₅Zr₀.₅O₂ and ZrO₂ on one electrode, beyond the usual shift between those films, 30% of the barriers differed by over 0.25 eV (14% of their mean), and the worst by 2.5 eV, which can reverse the change on switching. So such a difference may come from the face that was found, and not from the film or electrode.", "the_film's_bulk": {"lattice": "stress-free", "atoms_in_its_cell": 12, "that_cell's_r²SCAN+rVV10_edges_A": [5.245, 5.035, 5.057], "angles_deg": [90.0, 90.0, 90.0], "gaps_eV": {"r²SCAN+rVV10": 4.59, "PBEsol": 4.03, "LDA": 3.97, "RPBE": 4.14, "TASK": 5.33, "HSE06": 5.75}, "the_polar_phase's_r²SCAN+rVV10_polarisation_across_the_film_uC_per_cm2": 31.9, "its_PBEsol_optical_permittivity": 5.31}, "the_electrodes": {"crystal": "fcc Rh", "face": "Rh(111)", "r²SCAN+rVV10_bulk_a_b_c_A": [3.795, 3.795, 3.795], "principal_strains_to_fit_the_film_percent": [3.2, 0.5], "atomic_planes": 5, "atoms_in_its_first_plane": {"Rh": 7}}, "on_switching": {"about": "Each polarity has its own lowest interfaces, so these include any change in their bonding or registry, which a real electrode may not follow. The effective screening length is ε₀ times the barrier's change over the displacement field's, and is negative where that bonding outweighs the imperfect screening.", "the_bottom_electrode": {"electron_barrier_with_the_polarisation_pointing_away_less_towards_it_eV": {"r²SCAN+rVV10": 0.01, "PBEsol": 0.01, "LDA": 0.01, "RPBE": 0.02, "TASK": 0.03, "the_methods_agree_in_sign": "too close to tell", "PBEsol_on_a_finer_k-mesh": 0.01, "r²SCAN+rVV10_with_spin": 0.01}, "r²SCAN+rVV10_effective_screening_length_A": 0.001}, "the_top_electrode": {"electron_barrier_with_the_polarisation_pointing_away_less_towards_it_eV": {"r²SCAN+rVV10": -0.13, "PBEsol": -0.16, "LDA": -0.15, "RPBE": -0.16, "TASK": -0.15, "the_methods_agree_in_sign": "yes", "PBEsol_on_a_finer_k-mesh": -0.17, "r²SCAN+rVV10_with_spin": -0.13}, "r²SCAN+rVV10_effective_screening_length_A": -0.018}, "built-in_voltage_as_the_top's_electron_barrier_less_the_bottom's_interpolated_to_no_displacement_field_V": {"r²SCAN+rVV10": 0.7, "PBEsol": 0.57, "LDA": 0.58, "RPBE": 0.6, "TASK": 0.83, "the_methods_agree_in_sign": "yes"}, "mean_of_the_two_electron_barriers_upwards_less_downwards_eV": {"r²SCAN+rVV10": 0.07, "PBEsol": 0.08, "LDA": 0.08, "RPBE": 0.09, "TASK": 0.09, "the_methods_agree_in_sign": "yes"}, "energy_polarised_upwards_less_downwards_J_per_m2": {"r²SCAN+rVV10": -0.61, "PBEsol": -0.5, "LDA": -0.47, "RPBE": -0.62, "the_methods_agree_in_sign": "yes", "PBEsol_on_a_finer_k-mesh": -0.5, "r²SCAN+rVV10_with_spin": -0.62}, "r²SCAN+rVV10_voltage_on_the_top_electrode_that_would_make_both_equally_stable_to_first_order_V": 0.97}, "what_the_change_does": {"about": "These are against the same capacitor with no change. The changed face was searched afresh, so they include any change in its reconstruction or registry, which can outweigh a small change's own effect. The O comes from O₂ at 0 K, with no zero-point energy or correction of the molecule's binding.", "without_the_change": "It stays polar, with 105% of the bulk's polarisation across its middle.", "polarised_upwards": {"outcome": "It stays polar, with 127% of the bulk's polarisation across its middle.", "shift_of_the_top's_electron_barrier_eV": {"r²SCAN+rVV10": 0.8, "PBEsol": 0.69, "LDA": 0.69, "RPBE": 0.72, "TASK": 0.94, "the_methods_agree_in_sign": "yes"}, "energy_of_the_change_eV_for_each_atom_added": {"r²SCAN+rVV10": -1.96, "PBEsol": -1.8, "LDA": -2.17, "RPBE": -1.4, "the_methods_agree_in_sign": "yes", "PBEsol_on_a_finer_k-mesh": -1.83, "r²SCAN+rVV10_with_spin": -1.96}}, "polarised_downwards": {"outcome": "It stays polar, with 70% of the bulk's polarisation across its middle.", "shift_of_the_top's_electron_barrier_eV": {"r²SCAN+rVV10": 0.77, "PBEsol": 0.62, "LDA": 0.63, "RPBE": 0.65, "TASK": 0.9, "the_methods_agree_in_sign": "yes"}, "energy_of_the_change_eV_for_each_atom_added": {"r²SCAN+rVV10": -1.53, "PBEsol": -1.44, "LDA": -1.84, "RPBE": -0.97, "the_methods_agree_in_sign": "yes", "PBEsol_on_a_finer_k-mesh": -1.48}}}, "polarised_upwards": {"outcome": "It stays polar, with 127% of the bulk's polarisation across its middle.", "between_the_outermost_cation_planes_A": 14.75, "barriers_at_the_bottom_and_top_eV": {"HSE06's edges on r²SCAN+rVV10's line-up": {"for_electrons": [2.6, 3.38], "for_holes": [3.16, 2.38]}, "r²SCAN+rVV10": {"for_electrons": [2.18, 2.96], "for_holes": [2.43, 1.64]}, "PBEsol": {"for_electrons": [1.89, 2.57], "for_holes": [2.14, 1.47]}, "LDA": {"for_electrons": [1.85, 2.52], "for_holes": [2.14, 1.47]}, "RPBE": {"for_electrons": [1.96, 2.66], "for_holes": [2.19, 1.49]}, "TASK": {"for_electrons": [2.59, 3.5], "for_holes": [2.75, 1.84]}, "PBEsol_on_a_finer_k-mesh": {"for_electrons": [1.9, 2.58], "for_holes": [2.13, 1.46]}, "r²SCAN+rVV10_with_spin": {"for_electrons": [2.18, 2.96], "for_holes": [2.43, 1.65]}}, "upward_field_in_the_film_MV_per_cm": {"r²SCAN+rVV10": 5.3, "PBEsol": 4.6, "LDA": 4.5, "RPBE": 4.8, "TASK": 6.2}, "r²SCAN+rVV10_in_the_middle": {"upward_polarisation_of_its_structure_at_no_field_uC_per_cm2": 40.4, "upward_displacement_field_uC_per_cm2": 42.9, "strain_across_the_film_percent": 0.0}, "r²SCAN+rVV10_cation_planes_from_the_bottom": {"height_A": [0.0, 2.96, 5.91, 8.86, 11.8, 14.75], "cations'_offset_above_their_layer's_anions_A": [0.17, 0.21, 0.2, 0.2, 0.2, 0.21], "that_offset_in_the_bulk_A": [0.17, 0.17, 0.17, 0.17, 0.17, 0.17], "states_at_the_Fermi_level_per_eV_and_cation": [0.049, 0.0027, 0.00012, 6.3e-05, 0.00094, 0.017], "cations'_mean_Bader_charge_e": [2.6, 2.67, 2.67, 2.67, 2.67, 2.66]}, "r²SCAN+rVV10_interfaces": {"bottom": {"outermost_cations_to_the_electrode's_first_plane_A": 2.88, "that_plane's_buckling_A": 0.17, "outermost_non-metals'_heights_beyond_those_cations_A": {"O": [0.74, 0.76, 0.85, 1.01]}, "contacts_from_the_film_to_the_electrode": [{"pair": "O–Rh", "per_nm2": 11.0, "shortest_and_mean_A": [1.96, 2.17]}, {"pair": "Hf–Rh", "per_nm2": 15.5, "shortest_and_mean_A": [2.95, 3.4]}, {"pair": "Zr–Rh", "per_nm2": 15.5, "shortest_and_mean_A": [2.96, 3.41]}], "Bader_charge_of_the_electrode's_nearer_half_e_per_nm2": 1.16, "outermost_non-metals'_mean_Bader_charges_e": {"O": -1.22}, "search": "PET-MAD relaxed 192 structures, and DFT tried 3. In J/m² over the chosen one they had 0.00, 0.00, 0.14 in r²SCAN+rVV10, roughly, and 0.00, 0.00, 0.11 on PET-MAD."}, "top": {"outermost_cations_to_the_electrode's_first_plane_A": 3.46, "that_plane's_buckling_A": 0.35, "outermost_non-metals'_heights_beyond_those_cations_A": {"O": [-0.1, 0.59, 0.77, 0.82, 2.04, 2.16, 2.19, 2.27]}, "contacts_from_the_film_to_the_electrode": [{"pair": "O–Rh", "per_nm2": 26.5, "shortest_and_mean_A": [1.97, 2.03]}, {"pair": "Zr–Rh", "per_nm2": 4.4, "shortest_and_mean_A": [3.57, 3.62]}, {"pair": "Hf–Rh", "per_nm2": 8.8, "shortest_and_mean_A": [3.67, 3.73]}], "Bader_charge_of_the_electrode's_nearer_half_e_per_nm2": 5.9, "outermost_non-metals'_mean_Bader_charges_e": {"O": -1.1}, "search": "PET-MAD relaxed 192 structures, and DFT tried 4. In J/m² over the chosen one they had 0.00, 0.00, 0.10, 0.09 in r²SCAN+rVV10, roughly, and 0.00, 0.01, 0.01, 0.08 on PET-MAD."}}, "r²SCAN+rVV10_structure": {"formula": "O52Hf12Zr12Rh35", "cell_A": [[-3.486, 6.227, 0.0], [-7.27, 0.0, 0.0], [0.919, -1.479, 29.771]], "only_these_atoms_are_printed": "those from 0.7 Å inside the outermost cations' planes to 3.7 Å outside", "atoms_x_y_z_A": "Rh -7.77 4.72 -2.95; Rh -5.69 2.96 -2.95; Rh -3.69 1.19 -2.93; Rh -6.25 0.36 -2.87; Rh -8.35 2.03 -2.87; Rh -3.15 3.86 -2.84; Rh -5.20 5.59 -2.78; O -7.79 4.48 -1.01; O -1.05 1.64 -0.85; O -3.26 4.20 -0.76; O -5.59 1.10 -0.74; O -5.44 5.35 -0.45; Hf -3.50 6.21 -0.13; Zr -5.17 3.20 -0.05; Zr -7.32 6.22 -0.01; Hf -8.92 3.25 0.19; O -3.46 2.02 0.50; O -5.03 5.49 14.07; Hf -6.68 4.27 14.57; O -8.61 3.51 14.65; Zr -3.24 4.36 14.77; Zr -1.07 1.28 14.79; Hf -4.82 1.41 14.87; O -6.61 0.11 15.34; O -2.89 1.29 15.52; O -5.03 3.50 15.57; O -7.18 4.77 16.79; O -7.89 1.89 16.91; O -2.81 3.90 16.94; O -4.89 1.41 17.02; Rh -8.38 3.54 17.96; Rh -7.76 6.18 18.20; Rh -3.80 2.64 18.23; Rh -5.76 4.45 18.24; Rh -6.40 1.67 18.26; Rh -1.70 0.82 18.28; Rh -3.21 5.29 18.31"}}, "polarised_downwards": {"outcome": "It stays polar, with 70% of the bulk's polarisation across its middle.", "between_the_outermost_cation_planes_A": 14.76, "barriers_at_the_bottom_and_top_eV": {"HSE06's edges on r²SCAN+rVV10's line-up": {"for_electrons": [2.59, 3.25], "for_holes": [3.09, 2.42]}, "r²SCAN+rVV10": {"for_electrons": [2.17, 2.83], "for_holes": [2.35, 1.69]}, "PBEsol": {"for_electrons": [1.89, 2.41], "for_holes": [2.07, 1.54]}, "LDA": {"for_electrons": [1.84, 2.37], "for_holes": [2.06, 1.53]}, "RPBE": {"for_electrons": [1.95, 2.5], "for_holes": [2.12, 1.56]}, "TASK": {"for_electrons": [2.56, 3.35], "for_holes": [2.69, 1.9]}, "PBEsol_on_a_finer_k-mesh": {"for_electrons": [1.9, 2.41], "for_holes": [2.06, 1.54]}}, "upward_field_in_the_film_MV_per_cm": {"r²SCAN+rVV10": 4.5, "PBEsol": 3.6, "LDA": 3.6, "RPBE": 3.8, "TASK": 5.3}, "r²SCAN+rVV10_in_the_middle": {"upward_polarisation_of_its_structure_at_no_field_uC_per_cm2": -22.5, "upward_displacement_field_uC_per_cm2": -20.4, "strain_across_the_film_percent": 0.2}, "r²SCAN+rVV10_cation_planes_from_the_bottom": {"height_A": [0.0, 2.94, 5.89, 8.84, 11.82, 14.76], "cations'_offset_above_their_layer's_anions_A": [-0.18, -0.13, -0.14, -0.13, -0.12, -0.2], "that_offset_in_the_bulk_A": [-0.17, -0.17, -0.17, -0.17, -0.17, -0.17], "states_at_the_Fermi_level_per_eV_and_cation": [0.061, 0.0036, 0.00015, 2.8e-05, 0.00047, 0.0097], "nearest_phase_of_each_layer": ["polar downwards, but distorted", "polar downwards", "polar downwards", "polar downwards", "polar downwards", null], "cations'_mean_Bader_charge_e": [2.55, 2.67, 2.67, 2.67, 2.67, 2.66]}, "r²SCAN+rVV10_interfaces": {"bottom": {"outermost_cations_to_the_electrode's_first_plane_A": 2.78, "that_plane's_buckling_A": 0.18, "outermost_non-metals'_heights_beyond_those_cations_A": {"O": [-0.11, 0.66, 0.77, 0.81]}, "contacts_from_the_film_to_the_electrode": [{"pair": "O–Rh", "per_nm2": 6.6, "shortest_and_mean_A": [2.02, 2.06]}, {"pair": "Zr–Rh", "per_nm2": 17.7, "shortest_and_mean_A": [2.91, 3.38]}, {"pair": "Hf–Rh", "per_nm2": 13.3, "shortest_and_mean_A": [2.93, 3.28]}], "Bader_charge_of_the_electrode's_nearer_half_e_per_nm2": -0.8, "outermost_non-metals'_mean_Bader_charges_e": {"O": -1.25}, "search": "PET-MAD relaxed 192 structures, and DFT tried 4. In J/m² over the chosen one they had 0.00, 0.06, 0.10, 0.11 in r²SCAN+rVV10, roughly, and 0.00, 0.01, 0.12, 0.16 on PET-MAD."}, "top": {"outermost_cations_to_the_electrode's_first_plane_A": 3.5, "that_plane's_buckling_A": 0.28, "outermost_non-metals'_heights_beyond_those_cations_A": {"O": [0.16, 0.55, 0.61, 2.11, 2.23, 2.25, 2.29, 2.4]}, "contacts_from_the_film_to_the_electrode": [{"pair": "O–Rh", "per_nm2": 33.1, "shortest_and_mean_A": [1.97, 2.01]}, {"pair": "Hf–Rh", "per_nm2": 4.4, "shortest_and_mean_A": [3.58, 3.68]}, {"pair": "Zr–Rh", "per_nm2": 6.6, "shortest_and_mean_A": [3.66, 3.74]}], "the_film_is_reconstructed_here": "Its atoms under the outermost cations lie up to 0.9 Å from the bulk's sites.", "Bader_charge_of_the_electrode's_nearer_half_e_per_nm2": 7.01, "outermost_non-metals'_mean_Bader_charges_e": {"O": -1.02}, "search": "PET-MAD relaxed 192 structures, and DFT tried 4. In J/m² over the chosen one they had 0.07, 0.04, 0.13, 0.00 in r²SCAN+rVV10, roughly, and -0.06, -0.03, -0.03, 0.00 on PET-MAD."}}, "r²SCAN+rVV10_structure": {"formula": "O52Hf12Zr12Rh35", "cell_A": [[-3.486, 6.227, 0.0], [-7.27, 0.0, 0.0], [2.85, 2.087, 29.748]], "only_these_atoms_are_printed": "those from 0.7 Å inside the outermost cations' planes to 3.7 Å outside", "atoms_x_y_z_A": "Rh -8.16 2.17 -2.85; Rh -6.10 0.41 -2.83; Rh -5.50 3.05 -2.80; Rh -2.90 3.93 -2.80; Rh -7.59 4.86 -2.77; Rh -3.47 1.31 -2.76; Rh -4.89 5.77 -2.67; O -5.72 2.83 -0.81; O -7.81 4.61 -0.77; O -4.23 6.09 -0.66; Zr -9.70 4.94 -0.07; Hf -5.89 4.85 -0.07; Zr -7.53 1.94 -0.02; O -2.15 2.71 0.11; Hf -4.05 1.96 0.16; O -5.74 0.72 0.56; O -7.25 4.07 14.07; Hf -1.66 2.96 14.61; Zr -5.53 3.04 14.73; Zr -7.14 6.01 14.80; Hf -3.53 5.95 14.89; O -7.26 1.75 14.92; O -4.63 1.41 15.28; O -9.11 4.96 15.31; O -5.32 5.10 15.37; O -1.80 2.22 16.87; O -6.30 3.10 16.99; O -7.28 5.99 17.01; O -6.96 0.24 17.05; O -3.76 3.87 17.16; Rh -7.45 1.87 18.06; Rh -2.79 0.97 18.25; Rh -5.35 0.04 18.28; Rh -6.84 4.55 18.29; Rh -2.17 3.63 18.30; Rh -4.84 2.69 18.31; Rh -4.26 5.39 18.35"}}, "run_times": ["r²SCAN+rVV10 relaxation of the film's bulk crystal in VASP (12 atoms): 830 s on 32 vCPUs (AMD EPYC).", "r²SCAN+rVV10, PBEsol, LDA, RPBE, TASK band edges of the film's bulk crystal in VASP (12 atoms): 117 s on 32 vCPUs (AMD EPYC).", "HSE06 band edges of the film's bulk crystal in VASP (12 atoms): 3,415 s on 32 vCPUs (AMD EPYC).", "r²SCAN+rVV10 Berry phases and PBEsol optical permittivity of the film's bulk crystal in VASP (12 atoms): 938 s on 32 vCPUs (AMD EPYC).", "r²SCAN+rVV10 relaxation of an electrode's bulk crystal in VASP (4 atoms): 387 s on 16 vCPUs (AMD EPYC).", "r²SCAN+rVV10 relaxation and single points of a molecule in VASP (2 atoms): 313 s on 16 vCPUs (AMD EPYC).", "search for an interface's structure with the learned potential PET-MAD, 4 runs (71 to 75 atoms): 302 to 487 s each on 32 vCPUs (AMD EPYC, Intel Xeon).", "first relaxation of a capacitor with the learned potential PET-MAD, 17 runs (83 to 111 atoms): 12 to 28 s each on 8 vCPUs (AMD EPYC, Intel Xeon).", "r²SCAN+rVV10 relaxation of a capacitor in VASP, with steps from PET-MAD, 17 runs (83 to 111 atoms): 942 to 3,463 s each on 32 vCPUs (AMD EPYC, Intel Xeon).", "r²SCAN+rVV10 single point of a capacitor in VASP, with Bader charges by critic2, 3 runs (107 to 111 atoms): 720 to 1,557 s each on 32 vCPUs (AMD EPYC, Intel Xeon).", "PBEsol, LDA, RPBE single points of a capacitor in VASP, 3 runs (107 to 111 atoms): 664 to 1,217 s each on 32 vCPUs (AMD EPYC, Intel Xeon).", "PBEsol single point of a capacitor in VASP, 3 runs (107 to 111 atoms): 571 to 1,205 s each on 32 vCPUs (AMD EPYC, Intel Xeon).", "r²SCAN+rVV10 single point of a capacitor with spin in VASP, 3 runs (107 to 111 atoms): 2,576 to 3,457 s each on 32 vCPUs (AMD EPYC, Intel Xeon).", "TASK single point of a capacitor in VASP, 3 runs (107 to 111 atoms): 729 to 939 s each on 32 vCPUs (AMD EPYC, Intel Xeon).", "r²SCAN+rVV10 band edges and Berry phase of a crystal that repeats the film's middle in VASP, 3 runs (12 atoms): 79 to 103 s each on 32 vCPUs (AMD EPYC, Intel Xeon)."]}